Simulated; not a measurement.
{"formula": "Li2O2", "space_group": "P-62m", "property": "lattice thermal conductivity", "of": {"temperature_K": 600}, "method": {"name": "the phonons' Boltzmann equation with three-phonon, four-phonon and isotope scattering, and wave-like tunnelling between branches, on forces from r²SCAN", "program": "The DFT code, phono3py 4.13 and FourPhonon 1.3, with our own scripts for the force constants", "known_error": "In our tests near 300 K, some in PBEsol, crystals that were too anharmonic for this method or had imaginary modes came out at 0.3 to 4 times the measured value."}, "notes": ["An element's sites are numbered in the order in which the structure lists them.", "Wavevectors q are in the reciprocal axes of the conventional cell.", "The remaining notes are on the crystal's structure and ground state.", "The gap in r²SCAN is typically 20 to 30% too narrow, by our tests."], "caution": "Some of these results are doubtful; see the notes after them.", "structure": {"cell": {"a": 5.306, "c": 3.953}, "sites": [["Li", "3f", 0.311, 0, 0], ["Li", "3g", 0.6449, 0, 0.5], ["O", "2e", 0, 0, 0.3097], ["O", "4h", "1/3", "2/3", 0.1917]], "relaxed_in": "r²SCAN", "starting_structure": "a guess, made by putting other elements into another crystal's structure, and relaxing or resizing it with learned potentials"}, "values": {"conductivity_W_per_m_K": null}, "ground_state": {"method": "r²SCAN", "program": "dft", "energy_above_hull_meV_per_atom": 14, "magnetic_order": "none"}, "notes_on_the_results": {"notes": ["The conductivity isn't settled, since in displacements as large as thermal motion's at 600 K the cubic forces are 37.5% of the harmonic ones, and we trust force constants of the lattice at rest only up to 30%. The fitted force constants give no imaginary phonon.", "Its phonons' widths are on average 12.6% of their frequencies, where we trust this perturbation theory only up to 8%. The solution itself came to 4.07 W/(m K), as a mean over directions. That and the figures below may be far off, and count as no values. In our tests, crystals that were too anharmonic mostly came out at 0.4 to 0.9 times their measured conductivities, but CuI at 4 times. The force constants were fitted to the forces in 90 randomly displaced supercells, with Born charges found by perturbation theory with r²SCAN.", "By direction, the solution came to 3.52 W/(m K) in the plane of a and b, and 5.16 along c.", "The heat capacity is 4.72 MJ/(m³ K). In displacements as large as classical thermal motion's, the cubic forces are 37% of the harmonic ones. The strongest bonds set that figure, which says little of a loosely held atom. Over all the modes, most of which carry little heat, the phonons' widths are on average 12.6% of their frequencies. Four-phonon collisions make 22% of the scattering of those that carry the heat.", "Half of the heat is carried by phonons below 151 cm⁻¹, and nine tenths below 294, in a spectrum that reaches 896 and whose widest gap runs from 683 to 858. Half is carried by free paths of over 2.9 nm, in modes that hold 1.9% of the heat capacity. Half is carried by phonons that are faster than 6.6 km/s, and half by those that live longer than 0.49 ps. These medians follow whichever modes still carry the heat, so more scattering can raise them.", "By frequency, in steps of 50 cm⁻¹ from zero, the shares of the heat are 6, 24, 19, 24, 10, 7 and 5%, with 5% above 350. By branch, counted from the lowest at each wavevector, the first 6 carry 15, 28, 20, 8, 10 and 2%, and the other 30 together 18%.", "These are the 8 modes with the largest shares of the heat on this mesh of 891 wavevectors, each with its number of equivalent wavevectors, its frequency, speed and lifetime, and their joint share: branch 3 at q = (1/9, 0, 0), ×6, 70 cm⁻¹, 8.5 km/s, 3.4 ps, 4.5%; branch 2 at q = (1/9, 0, 1/11), ×12, 71 cm⁻¹, 7.1 km/s, 2.6 ps, 4.2%; branch 2 at q = (1/9, 0, 0), ×6, 42 cm⁻¹, 5.2 km/s, 6.5 ps, 3.3%; branch 3 at q = (1/9, 0, 1/11), ×12, 84 cm⁻¹, 8.8 km/s, 1.3 ps, 3.2%; branch 2 at q = (1/9, 1/9, 1/11), ×12, 87 cm⁻¹, 8.6 km/s, 1.2 ps, 2.2%; branch 3 at q = (0, 0, 1/11), ×2, 79 cm⁻¹, 10 km/s, 3.2 ps, 2.1%; branch 3 at q = (1/9, 0, 2/11), ×12, 155 cm⁻¹, 9.0 km/s, 0.86 ps, 1.7%; branch 2 at q = (2/9, 1/9, 2/11), ×24, 159 cm⁻¹, 6.8 km/s, 0.83 ps, 1.7%. The modes nearest Γ also stand for the longer waves that the mesh misses, so their shares, and those of the lowest frequencies, depend on the mesh. The four-phonon rates are sampled at random, so the lifetime and share of a mode that is scattered mostly that way can be far off.", "It would be 23% higher without four-phonon scattering, the same with one isotope of each element, and 1% higher by relaxation times. Tunnelling between modes gives 31% of it, or 1.2 W/(m K), which is left out of the shares of the heat above. Our own correction for the longest sound waves, which phono3py's mesh samples poorly, gives 6% of the conductivity. In grains of 100 nm, whose walls scatter every phonon, it is 3.88 W/(m K), or 95% as much. That includes 1.2 W/(m K) of tunnelling, which was calculated again with the walls' scattering added to the modes' widths. Of the heat in those grains, tunnelling aside, half is carried below 156 cm⁻¹ and nine tenths below 299, and the lowest three branches carry 61%. With tunnelling, the conductivity within such a grain is 3.33 W/(m K) along a, 3.33 along b and 4.97 along c. Tunnelling isn't calculated again for the mean values without four-phonon scattering and with one isotope of each element, but is held at 1.2 W/(m K).", "By the fitted force constants, the lowest optical mode at Γ is 107 cm⁻¹, moving the atoms mostly along c, with 100% of its kinetic energy on O (100% on O2); and the lowest mode of the waves that double the cell, at M, is 90 cm⁻¹, moving the atoms mostly along c, with 89% of its kinetic energy on O (88% on O2) and 11% on Li. A mode can be low because its atoms are heavy, so these shares needn't show which atom is held most loosely.", "At 600 K its phonons are strongly damped. Heat then also shifts their frequencies, which is left out, and can change the value by a third or more.", "A separate calculation of its harmonic spectrum, by frozen waves, found no imaginary mode at its own wavevectors.", "The remaining notes are on the crystal's structure and ground state.", "The crystal lies 14 meV per atom above another structure of this formula, one from the Materials Project in space group P6_3/mmc."]}, "run_times": {"this_property": ["Drawing of randomly displaced supercells: 2 s on 4 vCPUs (AMD EPYC).", "r²SCAN single point, 64 runs: from 10 s (48 atoms, 2×2×2 k-mesh) to 26 s (60 atoms, 9 k-points) on 4 vCPUs (AMD EPYC), summing to 16 min.", "r²SCAN single point, 30 runs: from 5 s to 10 s (both of those: 60 atoms, 12 k-points) on 16 vCPUs (AMD EPYC), summing to 3.9 min.", "r²SCAN DFPT permittivity and Born charges with their ground state (12 atoms, 150 k-points, further k-points of its own for the field's response): 17 s on 4 vCPUs (AMD EPYC).", "phono3py and FourPhonon, phonon Boltzmann transport with three-phonon scattering and randomly sampled four-phonon processes, after a fit of force constants to given forces (12 atoms, 891 three-phonon q-points): 5.0 min on 16 vCPUs (Intel Xeon).", "Together these used 3.5 vCPU-hours."]}}